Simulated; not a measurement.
{"formula": "K2PtS2", "space_group": "Immm", "property": "effective masses", "method": {"name": "r²SCAN without spin–orbit coupling or phonons, as the bare bands' conductivity masses, averaged over each edge's carriers at 300 K", "program": "Our DFT code and BoltzTraP2 26.3.1", "known_error": "In our tests against HSE06 with spin–orbit coupling, r²SCAN's mean masses were 8% off for the electrons of 12 semiconductors and 13% off for the holes of nine, which were mostly too light."}, "notes": ["A carrier's mass is the harmonic mean over directions.", "The distance to the next band is the least at one k-point, among the states within 0.1 eV of the edge.", "Values are capped at 50 mₑ. A heavier mass is only rough, and the interpolation's noise can make it far too light.", "Coordinates of k are in the reciprocal axes of the conventional cell.", "The remaining notes are on the crystal's structure and ground state.", "The gap in r²SCAN is typically 20 to 30% too narrow, by our tests."], "caution": "Some of these results are doubtful; see the notes after them.", "values": {"electron_mass_mₑ": 0.7, "electron_masses_by_direction_mₑ": {"along a": 0.36, "along b": 0.68, "along c": 30}, "electron_density_of_states_mass_mₑ": 3.2, "effective_density_of_conduction_states_at_300_K_per_cm3": 1.5e+20, "conduction_bottom_at": "near k = (0.26, 0.5, 0)", "distance_to_the_next_conduction_band_eV": 2.07, "hole_mass_mₑ": 1.7, "hole_masses_by_direction_mₑ": {"along a": 0.76, "along b": 2.2, "along c": "over 50"}, "hole_density_of_states_mass_mₑ": 6.0, "effective_density_of_valence_states_at_300_K_per_cm3": 3.7e+20, "valence_top_at": "zone-boundary point k = (0, 0, 1)", "distance_to_the_next_valence_band_eV": 0.9}, "structure": {"cell": {"a": 3.617, "b": 7.106, "c": 9.402}, "sites": [["K", "4i", 0, 0, 0.3069], ["Pt", "2b", 0, 0.5, 0.5], ["S", "4g", 0, 0.2163, 0]], "relaxed_in": "r²SCAN", "starting_structure": "a measured one from the Crystallography Open Database"}, "ground_state": {"method": "r²SCAN", "program": "our DFT code", "energy_above_hull_meV_per_atom": 0, "magnetic_order": "none"}, "notes_on_the_results": {"notes": ["Holes, whose edge lies at the zone-boundary point k = (0, 0, 1): 0.76 mₑ along a, 2.25 along b and 69 along c, with a harmonic mean of 1.69. Their density-of-states mass, with all bands and valleys, is 5.99 mₑ. At the edge's own wavevector, the next band lies 1.07 eV lower. Among the states within 0.1 eV of the edge, that vertical distance falls to about 0.90 eV.", "HSE06 puts the valence top near k = (0.47, 0, 0), so the holes' masses may differ from these.", "The remaining notes are on the crystal's structure and ground state.", "An estimate puts this formula's other structure higher. It rests on a stored DFT result in VASP's r²SCAN+D3, shifted by a fit to the scale of our DFT code's r²SCAN. Only the shift depends on a structure that a learned potential relaxed."]}, "run_times": {"this_property": ["Our DFT code, r²SCAN single point with band energies, 7 runs (5 atoms, 80 k-points): from 4 s (bands at 1 k-point) to 20 s (bands at 256 k-points) on 4 vCPUs (AMD EPYC), summing to 74 s.", "BoltzTraP2, band interpolation and Boltzmann transport (5 atoms, 2 bands, 697 irreducible k-points): 34 s on 4 vCPUs (Intel Xeon).", "Together these used 7.2 vCPU-minutes."]}}